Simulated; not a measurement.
{"formula": "Cs2PaS3", "space_group": "Cmcm", "property": "magnetic ordering temperature, exchange couplings and magnons", "method": {"name": "r²SCAN+rVV10 fit to collinear orders' energies, with a classical Monte Carlo", "program": "The DFT code and UppASD 6.0.2", "known_error": "Our tests had too few crystals with such spins to give its error."}, "notes": ["These values belong to the calculated collinear order, which may well not be the real one, and another order would have others.", "The couplings are from the energies of collinear orders, with the relaxed crystal held. 13 runs were made, in cells of up to 24 atoms. The k-meshes have 24 to 48 points.", "The Curie–Weiss temperature is much rougher than an ordering temperature, and can have the wrong sign where couplings compete.", "With the same couplings, quantum spins S would have mean-field and Curie–Weiss temperatures (S + 1)/S times as large as these classical ones.", "The remaining notes are on the crystal's structure and ground state.", "Few compounds of Pa have been made, so a missing competing phase is likelier than usual.", "A partly filled 5f shell has several states in r²SCAN, and a calculation can end in one that is up to 0.1 eV per atom above the lowest, with another gap and another ranking of the magnetic orders.", "r²SCAN puts the filled 5f levels of protactinium too high and the empty ones too low, so the real gap may be much wider than r²SCAN's.", "With spin–orbit coupling a gap in r²SCAN+rVV10 is usually too narrow, so it needn't be nearer the real one than the gap without.", "r²SCAN+rVV10 can choose the wrong magnetic order, or give one to a crystal that really has none."], "caution": "The crystal's structure or ground state is in some doubt; see the notes after the results.", "structure": {"cell": {"a": 12.945, "b": 9.285, "c": 7.388}, "sites": [["Cs", "8g", 0.1572, 0.16, 0.25], ["Pa", "4c", 0, 0.5866, 0.25], ["S", "4c", 0, 0.8581, 0.25], ["S", "8e", 0.3617, 0, 0]], "relaxed_in": "r²SCAN+rVV10", "starting_structure": "a calculated one from the Alexandria database"}, "values": {"curie_temperature_K": null}, "ground_state": {"method": "r²SCAN+rVV10", "program": "dft", "energy_above_hull_meV_per_atom": 62, "magnetic_order": "ferromagnetic", "kind_of_order_is_decided_in_this_method": false}, "notes_on_the_results": {"notes": ["Because of the f moments of Pa, none of the figures below is given as a value.", "They are fitted to E = −Σ J e·e over pairs of unit vectors, so a positive J favours parallel spins. There are 4 couplings, out to 8.0 Å, which take in those of longer bonds. Of the couplings, 1 is too small to tell from none, and taken as none. The fit misses the energies by 0.02 meV per spin, where those energies span 0.46 meV per spin. The spins are Pa 1.0 μB, by the orders' net moments. Spin–orbit coupling is left out, and the functional describes the f moments of Pa badly, so what follows may be far from the truth.", "The chief couplings in meV, each with the first atom's number of such neighbours: Pa–Pa +0.17 (2 at 4.03 Å), +0.02 (4 at 7.97 Å), +0.02 (4 at 8.05 Å).", "All of one atom's couplings add up to: Pa +0.52 meV.", "In the model this order is stable against every small turn, so no spiral, canting or other order lies lower.", "In a classical Monte Carlo (UppASD) it orders at 1.3 K, against 2.0 K in mean field. The Curie–Weiss temperature is +2.0 K for these classical spins.", "Magnons, by UppASD's linear spin-wave theory without anisotropy: their band is 1.7 meV wide, and the stiffness D of ħω = Dq² is 5.4 meV Å², the geometric mean of three principal values that run from 3.5 to 7.6. That is an exchange stiffness A of 0.01 pJ/m.", "The remaining notes are on the crystal's structure and ground state.", "The crystal lies 62 meV per atom above another structure of this formula, one built by analogy with a form of K₂PaS₃, in space group C2/m.", "The ground state's moments on protactinium are the spins alone, without the orbital moments that spin–orbit coupling brings. The real moments on protactinium, and their order, may be quite different, or they may vanish.", "The magnetic order is undecided, since the lowest states are too close to rank with confidence."]}, "run_times": {"this_property": ["r²SCAN+rVV10 single point, 2 runs (12 atoms, 48 k-points, spin-polarised): 46 to 68 s each on 4 vCPUs (Intel Xeon).", "r²SCAN+rVV10 single point, 11 runs (24 atoms, 24 k-points, spin-polarised): 17 to 33 s each on 16 vCPUs (Intel Xeon), summing to 4.3 min.", "UppASD, classical Heisenberg Monte Carlo temperature scan with the model's ground state and spin waves (2 spins and 10 couplings per cell, supercells of some thousands of spins): 17 s on 16 vCPUs (AMD EPYC).", "Together these used 81 vCPU-minutes."]}}